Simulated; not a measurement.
{"formula": "La2Y3Ni2", "space_group": "C2/m", "property": "surface energy and work function", "of": {"face": "(0 0 1)", "termination": "Y, with Ni at 1.54 Å beneath it as cut"}, "method": {"name": "r²SCAN on a slab", "program": "dft", "known_error": "In our r²SCAN tests on four faces of Fe and Ni, work functions were 0.25 to 1.0 eV too low, and Fe's mean surface energy matched measurement; other magnets' are untested."}, "notes": ["The slab was started in the crystal's magnetic order, and no other was tried at the face.", "The surface stress is rough: in our test on one face of a metal, it went from 0.8 to 1.9 N/m with the mesh and the thickness.", "The cut breaks 17.5 La–Y (3.77 Å), 8.8 Y–Ni (3.11 Å) and 8.8 Y–Y (3.51 Å) bonds per nm², for the two new faces together.", "The slab is bare and stoichiometric. A learned potential (PET-OMat) chose its cut and starting positions, from which r²SCAN relaxed it. A reconstruction may have been missed, and no other thickness was tried."], "caution": "The crystal's structure or ground state is in some doubt; see the notes after the results.", "structure": {"cell": {"a": 12.526, "b": 3.647, "c": 9.244, "beta": 115.44}, "sites": [["La", "4i", 0.328, 0, 0.1944], ["Y", "2a", 0, 0, 0], ["Y", "4i", 0.1174, 0, 0.4235], ["Ni", "4i", 0.3298, 0, 0.7605]], "relaxed_in": "r²SCAN", "starting_structure": "a calculated one from the Alexandria database", "slab": {"atoms": 14, "thickness_A": 16.7, "surface_cell": {"a": 3.65, "b": 6.52, "gamma": 106.2}}}, "values": {"surface_energy_J_per_m2": 0.96, "work_function_eV": 3.06, "tensile_surface_stress_averaged_over_directions_N_per_m": 0.4, "outer_atoms_move_out_from_slab_middle_A": {"Y": -0.3}}, "ground_state": {"method": "r²SCAN", "program": "dft", "energy_above_hull_meV_per_atom": 30, "magnetic_order": "ferromagnetic"}, "notes_on_the_results": {"notes": ["Another cut of this face gives 0.96 J/m².", "The remaining notes are on the crystal's structure and ground state.", "DFT often gives a metal weak moments that the real one lacks, so this one's may not be real."]}, "run_times": {"this_property": ["The learned potential PET-OMat, first guess at the structure, which DFT may not use (7 atoms): 6 s on 4 vCPUs (AMD EPYC).", "The learned potential PET-OMat, screening and relaxations of candidate slabs, 3 runs (at most 96 atoms): from 20 s (1 face) to 4.5 min (14 faces) on 16 vCPUs, summing to 5.3 min.", "r²SCAN relaxation in a fixed cell, 4 runs (spin-polarised, cell with vacuum): from 2.4 min (14 atoms, 50 k-points, 5 steps) to 9.4 min (42 atoms, 16 k-points, 5 steps) on 16 vCPUs (Intel Xeon), summing to 21 min.", "r²SCAN single point, 8 runs (spin-polarised): from 79 s (14 atoms, 105 k-points, cell with vacuum) to 8.9 min (42 atoms, 30 k-points, cell with vacuum) on 16 vCPUs, summing to 34 min.", "Together these used 16 vCPU-hours.", "These runs were for 4 cuts of its faces together."]}}